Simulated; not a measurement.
{"material": "amorphous Mg₀.₈Sc₀.₂O₁.₁ on Si", "family": "amorphous insulators on silicon, germanium and other cubic channels", "design": {"channel": "Si", "host": "Mg", "guest": "Sc", "share": 0.2, "nitrogen": 0}, "what": "one periodic stack of amorphous Mg₀.₈Sc₀.₂O₁.₁ and Si(001), with two interfaces", "formula": "Mg56Sc14O93Si88", "method": "A stack is periodic, with two abrupt interfaces on Si(001), and has no native oxide, interlayer, hydrogen or fixed charge. The insulator has just enough extra anions to take the electrons of the faces' cut bonds. The insulator was melted and quenched between the faces by the learned potential PET-MAD, with every mass set to 25 u, under restraints that keep the channel whole, its back bonds free of anions, the anions apart and the film unpolarised. Then r²SCAN relaxed it for up to about eight steps at one k-point, with the channel's inner planes held, and lined up the two sides by the potentials at their atoms. The insulator's edges are medians over 6 cells of the glass alone, which PET-MAD quenched and r²SCAN relaxed. They are from PBE0 with 1/ε∞ of exact exchange, in one snapshot of PET-MAD's zero-point and 300 K vibrations. The channel's edges are HSE06's at r²SCAN's lattice, with the valence edge raised as spin–orbit coupling raises r²SCAN's. The code is our DFT code, but for the channel's lattice and spin–orbit shift and the glass's ε∞, which are VASP's.", "check_against_measurements": {"summary": "This method failed its check, against internal photoemission from one group on 12 channels and photoemission from seven groups on silicon. Between channels, a change in the insulator's conduction edge over the channel's valence edge was 0.68 eV off (root mean square), where 0.5 was allowed and predicting no change gives 0.70. A change of insulator was 0.69 eV off for electrons, against 0.64, and 0.87 for holes, against 0.92. Without silica, both were about twice as far off as predicting no change. Against internal photoemission, the conduction edges of insulators other than silica lay 0.5 eV too low on silicon, on average, and 0.5 eV too high on germanium. Barriers for holes were 0.7 eV too high on average, and Al₂O₃'s and HfO₂'s on silicon 0.9 to 2.3 eV too high. Nine of the alloy channels weren't compared, SiGe among them. The channel's gap, which the barrier for electrons subtracts, is unchecked, as are the density, the permittivity and the bonds.", "properties": {}}, "caveats": ["The potential feels no long-range field, and it sets where the ions near the interface end up, and so the interface's dipole. Melting eight pairs again in r²SCAN moved their mean barriers by up to 0.7 eV, and the standard errors leave that out.", "A stack has a gap if r²SCAN gives it over 0.3 eV at its one k-point. The others are averaged in, and the mean is unsound if they are the majority.", "By our own rule, a cell is partly crystallised if its cations' strongest Bragg peak is over half a perfect crystal's. Glassy ones have 0.15 to 0.4 of it, and some lie between.", "The hybrid's gaps of these glasses can miss those of real films by about 2 eV either way. Silica's is 9.9 eV against a measured 8.9 (Afanas'ev and Stesmans, 2000)."], "against_photoemission": "This very pair wasn't compared. In the check's MgO on Si, the insulator's conduction edge over the channel's valence edge is 0.80 eV below one group's measured value, and the barrier for holes is 0.31 eV above what follows from that group's gap of the insulator. This design may miss by another amount.", "this_stack": {"electron_barrier_ev": 1.185, "hole_barrier_ev": 3.526, "r2scan_gap_at_one_k_point_ev": 1.205}, "mean_of_all_stacks": {"electron_barrier_ev": 1.585, "hole_barrier_ev": 3.127, "percent_with_a_gap": 90.0}, "partly_crystallised": false, "strongest_bragg_peak_of_the_cations": 0.325, "mean_atom_of_the_channel_faces": {"bonds_to_insulator_anions": 2.0, "bonds_to_insulator_cations": 0.062, "bonds_along_the_face": 0.0, "share_with_under_four_bonds": 0.0}, "largest_force_left_ev_angstrom": 0.114, "quench_ps": 14.4, "structure_from_learned_potential": {"lattice_angstrom": [[10.88, 0.0, 0.0], [0.0, 10.88, 0.0], [0.0, 0.0, 32.167]], "sites_fractional": [["Si", 0.9863, 0.9873, 0.4206], ["Si", 0.2725, 0.2755, 0.4251], ["Si", 0.98, 0.4806, 0.4208], ["Si", 0.2757, 0.7805, 0.4278], ["Si", 0.4939, 0.9799, 0.4271], ["Si", 0.7676, 0.2773, 0.4222], ["Si", 0.4821, 0.4802, 0.4193], ["Si", 0.7769, 0.7703, 0.4228], ["Si", 0.128, 0.3749, 0.3813], ["Si", 0.3809, 0.1247, 0.385], ["Si", 0.1326, 0.8777, 0.3818], ["Si", 0.3715, 0.6303, 0.3832], ["Si", 0.6257, 0.3758, 0.3778], ["Si", 0.8737, 0.1297, 0.3813], ["Si", 0.6274, 0.8736, 0.3818], ["Si", 0.8768, 0.6256, 0.38], ["Si", 0.0022, 0.2503, 0.3387], ["Si", 0.2541, 0.0052, 0.3397], ["Si", 0.005, 0.7519, 0.339], ["Si", 0.2499, 0.5039, 0.3392], ["Si", 0.4995, 0.2465, 0.3386], ["Si", 0.7495, 0.0015, 0.339], ["Si", 0.5012, 0.749, 0.3394], ["Si", 0.7504, 0.5034, 0.3374], ["Si", 0.125, 0.125, 0.2959], ["Si", 0.375, 0.375, 0.2959], ["Si", 0.125, 0.625, 0.2959], ["Si", 0.375, 0.875, 0.2959], ["Si", 0.625, 0.125, 0.2959], ["Si", 0.875, 0.375, 0.2959], ["Si", 0.625, 0.625, 0.2959], ["Si", 0.875, 0.875, 0.2959], ["Si", 0.0, 0.0, 0.2537], ["Si", 0.25, 0.25, 0.2537], ["Si", 0.0, 0.5, 0.2537], ["Si", 0.25, 0.75, 0.2537], ["Si", 0.5, 0.0, 0.2537], ["Si", 0.75, 0.25, 0.2537], ["Si", 0.5, 0.5, 0.2537], ["Si", 0.75, 0.75, 0.2537], ["Si", 0.125, 0.375, 0.2114], ["Si", 0.375, 0.125, 0.2114], ["Si", 0.125, 0.875, 0.2114], ["Si", 0.375, 0.625, 0.2114], ["Si", 0.625, 0.375, 0.2114], ["Si", 0.875, 0.125, 0.2114], ["Si", 0.625, 0.875, 0.2114], ["Si", 0.875, 0.625, 0.2114], ["Si", 0.0, 0.25, 0.1691], ["Si", 0.25, 0.0, 0.1691], ["Si", 0.0, 0.75, 0.1691], ["Si", 0.25, 0.5, 0.1691], ["Si", 0.5, 0.25, 0.1691], ["Si", 0.75, 0.0, 0.1691], ["Si", 0.5, 0.75, 0.1691], ["Si", 0.75, 0.5, 0.1691], ["Si", 0.125, 0.125, 0.1268], ["Si", 0.375, 0.375, 0.1268], ["Si", 0.125, 0.625, 0.1268], ["Si", 0.375, 0.875, 0.1268], ["Si", 0.625, 0.125, 0.1268], ["Si", 0.875, 0.375, 0.1268], ["Si", 0.625, 0.625, 0.1268], ["Si", 0.875, 0.875, 0.1268], ["Si", 0.0028, 0.0006, 0.0831], ["Si", 0.2489, 0.2539, 0.084], ["Si", 0.0007, 0.5022, 0.0833], ["Si", 0.2468, 0.7541, 0.0834], ["Si", 0.4959, 0.0058, 0.0836], ["Si", 0.7503, 0.2507, 0.0832], ["Si", 0.5048, 0.495, 0.0848], ["Si", 0.7496, 0.7524, 0.085], ["Si", 0.1269, 0.38, 0.0403], ["Si", 0.378, 0.1375, 0.04], ["Si", 0.1328, 0.884, 0.0372], ["Si", 0.3758, 0.6229, 0.0461], ["Si", 0.6308, 0.3751, 0.0386], ["Si", 0.8785, 0.1301, 0.0414], ["Si", 0.6264, 0.8828, 0.0437], ["Si", 0.8799, 0.6338, 0.0417], ["Si", 0.0159, 0.2414, 0.998], ["Si", 0.2347, 0.0415, 0.996], ["Si", 0.9799, 0.7818, 0.9977], ["Si", 0.2766, 0.4869, 0.0006], ["Si", 0.4858, 0.2762, 0.9941], ["Si", 0.7685, 0.9878, 0.0011], ["Si", 0.5145, 0.7356, 0.007], ["Si", 0.7394, 0.5256, 0.9999], ["Mg", 0.0968, 0.1895, 0.9141], ["Mg", 0.9845, 0.8046, 0.7959], ["Mg", 0.0424, 0.8737, 0.8961], ["Mg", 0.502, 0.4943, 0.7441], ["Mg", 0.2638, 0.7395, 0.8415], ["O", 0.1333, 0.4147, 0.6288], ["O", 0.6071, 0.9277, 0.6019], ["O", 0.267, 0.3078, 0.8005], ["O", 0.2542, 0.2945, 0.9043], ["Mg", 0.8948, 0.1394, 0.8625], ["O", 0.0326, 0.7692, 0.5304], ["O", 0.9377, 0.7756, 0.8556], ["O", 0.5578, 0.6433, 0.5493], ["Mg", 0.6048, 0.3691, 0.494], ["Mg", 0.1314, 0.4167, 0.8739], ["O", 0.5037, 0.1834, 0.8651], ["O", 0.0623, 0.6759, 0.6256], ["O", 0.1659, 0.1376, 0.6458], ["Mg", 0.7456, 0.8063, 0.7354], ["Mg", 0.0325, 0.987, 0.7275], ["O", 0.8579, 0.1826, 0.803], ["O", 0.9686, 0.4772, 0.5686], ["Mg", 0.5068, 0.0522, 0.6409], ["O", 0.1921, 0.0754, 0.7391], ["O", 0.6379, 0.6952, 0.8243], ["Mg", 0.7988, 0.3008, 0.5562], ["O", 0.8027, 0.4979, 0.8474], ["Mg", 0.408, 0.538, 0.5549], ["O", 0.6279, 0.6437, 0.7432], ["Mg", 0.2113, 0.8417, 0.529], ["O", 0.6584, 0.1671, 0.6493], ["Mg", 0.76, 0.0541, 0.6856], ["Mg", 0.6359, 0.5604, 0.8633], ["O", 0.8567, 0.935, 0.6267], ["Mg", 0.3783, 0.1537, 0.9116], ["O", 0.3638, 0.9187, 0.6447], ["O", 0.8229, 0.7105, 0.6879], ["O", 0.875, 0.3787, 0.4363], ["Sc", 0.2283, 0.795, 0.6308], ["O", 0.0759, 0.4792, 0.8081], ["Mg", 0.2008, 0.5002, 0.6779], ["Mg", 0.9211, 0.4417, 0.5076], ["Mg", 0.2853, 0.3427, 0.5203], ["Mg", 0.7653, 0.0305, 0.7873], ["O", 0.7938, 0.4218, 0.7618], ["O", 0.4604, 0.7663, 0.9608], ["Mg", 0.0775, 0.2876, 0.8039], ["O", 0.9569, 0.2671, 0.5233], ["Mg", 0.1364, 0.5392, 0.585], ["O", 0.5839, 0.3992, 0.8308], ["O", 0.1319, 0.8512, 0.6952], ["Mg", 0.7806, 0.3044, 0.6416], ["O", 0.6901, 0.3941, 0.5987], ["Sc", 0.5112, 0.7521, 0.7834], ["Sc", 0.642, 0.0862, 0.9063], ["Mg", 0.0925, 0.2383, 0.6941], ["O", 0.5766, 0.4444, 0.6896], ["Mg", 0.6882, 0.0863, 0.4994], ["O", 0.743, 0.4683, 0.5191], ["Mg", 0.6486, 0.6223, 0.4965], ["O", 0.4348, 0.118, 0.6986], ["Mg", 0.901, 0.8648, 0.496], ["Mg", 0.9203, 0.5424, 0.6242], ["Sc", 0.5137, 0.9949, 0.8348], ["O", 0.2087, 0.0164, 0.5315], ["O", 0.5223, 0.4992, 0.9074], ["O", 0.2588, 0.5537, 0.8643], ["Mg", 0.5709, 0.2577, 0.7044], ["O", 0.555, 0.5189, 0.4609], ["O", 0.383, 0.3863, 0.9849], ["O", 0.9776, 0.2871, 0.9523], ["O", 0.0178, 0.0226, 0.4685], ["O", 0.7139, 0.6972, 0.9035], ["O", 0.2345, 0.5162, 0.5345], ["O", 0.6214, 0.91, 0.7796], ["Mg", 0.293, 0.9527, 0.7788], ["Mg", 0.2731, 0.0212, 0.6858], ["O", 0.0216, 0.5308, 0.4664], ["Mg", 0.5362, 0.0169, 0.7382], ["Sc", 0.7462, 0.0436, 0.5855], ["O", 0.7138, 0.0382, 0.9585], ["O", 0.3658, 0.6055, 0.7711], ["Mg", 0.9945, 0.0619, 0.6345], ["O", 0.212, 0.7996, 0.8962], ["Mg", 0.8869, 0.38, 0.9096], ["O", 0.4786, 0.3202, 0.7546], ["O", 0.7143, 0.9969, 0.8536], ["O", 0.024, 0.3119, 0.745], ["O", 0.1219, 0.1375, 0.9842], ["O", 0.4628, 0.3659, 0.5316], ["Sc", 0.2455, 0.0766, 0.5882], ["O", 0.0067, 0.535, 0.898], ["Mg", 0.4539, 0.2705, 0.8139], ["O", 0.5589, 0.6999, 0.6389], ["O", 0.4039, 0.1682, 0.6064], ["Sc", 0.5299, 0.2962, 0.5853], ["O", 0.2156, 0.247, 0.4714], ["O", 0.624, 0.6294, 0.993], ["O", 0.4068, 0.4352, 0.6098], ["O", 0.2417, 0.5459, 0.956], ["O", 0.8074, 0.9744, 0.5325], ["Mg", 0.9573, 0.5892, 0.8404], ["O", 0.7579, 0.7378, 0.4717], ["O", 0.8149, 0.6839, 0.5991], ["O", 0.1689, 0.8069, 0.7882], ["O", 0.0135, 0.0431, 0.8928], ["Mg", 0.1448, 0.643, 0.9188], ["O", 0.6604, 0.1831, 0.5515], ["O", 0.7515, 0.2549, 0.8861], ["O", 0.2942, 0.0224, 0.9502], ["O", 0.3798, 0.3781, 0.4367], ["O", 0.384, 0.8803, 0.4362], ["Mg", 0.0348, 0.3095, 0.5839], ["O", 0.9046, 0.65, 0.7798], ["Mg", 0.0032, 0.7223, 0.6863], ["O", 0.4871, 0.9778, 0.8979], ["O", 0.3995, 0.849, 0.8236], ["O", 0.3221, 0.6512, 0.6749], ["Mg", 0.3611, 0.8739, 0.9238], ["Sc", 0.3237, 0.2276, 0.7436], ["O", 0.3916, 0.8506, 0.7349], ["Mg", 0.1305, 0.6228, 0.4995], ["Mg", 0.7035, 0.5567, 0.5736], ["Mg", 0.7498, 0.8102, 0.8586], ["Mg", 0.498, 0.7839, 0.5845], ["Sc", 0.0947, 0.1488, 0.5073], ["Mg", 0.3469, 0.458, 0.9134], ["Mg", 0.4703, 0.8028, 0.6807], ["Sc", 0.9651, 0.804, 0.5882], ["Mg", 0.5751, 0.6491, 0.9346], ["O", 0.0131, 0.2849, 0.8645], ["O", 0.8857, 0.876, 0.432], ["Mg", 0.4767, 0.5428, 0.6512], ["O", 0.7953, 0.4951, 0.9543], ["O", 0.8898, 0.9159, 0.759], ["O", 0.312, 0.7556, 0.5758], ["O", 0.2577, 0.3345, 0.6964], ["Sc", 0.7549, 0.3394, 0.8221], ["Sc", 0.9821, 0.4936, 0.7529], ["Mg", 0.2836, 0.3022, 0.6324], ["O", 0.1085, 0.9234, 0.6049], ["O", 0.8708, 0.8822, 0.9905], ["Sc", 0.7194, 0.7983, 0.6407], ["O", 0.8927, 0.2, 0.6046], ["Sc", 0.2448, 0.7217, 0.7338], ["Mg", 0.7328, 0.5369, 0.6999], ["O", 0.1009, 0.596, 0.7176], ["O", 0.8619, 0.4416, 0.671], ["O", 0.2283, 0.7472, 0.4742], ["O", 0.9384, 0.1145, 0.6937], ["Mg", 0.855, 0.2427, 0.7428], ["Mg", 0.5811, 0.3326, 0.8927], ["Mg", 0.2621, 0.4893, 0.8048], ["O", 0.1881, 0.238, 0.5614], ["O", 0.6952, 0.139, 0.7364], ["Mg", 0.7414, 0.5845, 0.7892], ["O", 0.5585, 0.0158, 0.4692], ["O", 0.6405, 0.9062, 0.6915], ["O", 0.7015, 0.2387, 0.4654], ["Mg", 0.8718, 0.6387, 0.9231], ["O", 0.5204, 0.229, 0.9467], ["O", 0.0092, 0.7406, 0.9495], ["O", 0.4226, 0.0855, 0.7878]]}, "structure_after_r2scan": {"lattice_angstrom": [[10.88, 0.0, 0.0], [0.0, 10.88, 0.0], [0.0, 0.0, 32.167]], "sites_fractional": [["Si", 0.9814, 0.9836, 0.4204], ["Si", 0.2673, 0.2728, 0.4249], ["Si", 0.9747, 0.4769, 0.4207], ["Si", 0.2713, 0.7782, 0.4274], ["Si", 0.4891, 0.977, 0.4262], ["Si", 0.7619, 0.2735, 0.4218], ["Si", 0.4772, 0.4778, 0.419], ["Si", 0.7719, 0.7672, 0.4222], ["Si", 0.1242, 0.3733, 0.3813], ["Si", 0.3769, 0.1232, 0.3852], ["Si", 0.129, 0.8764, 0.3818], ["Si", 0.3685, 0.6291, 0.3832], ["Si", 0.6215, 0.3742, 0.3777], ["Si", 0.8703, 0.1272, 0.3814], ["Si", 0.6235, 0.8717, 0.3814], ["Si", 0.8739, 0.6236, 0.38], ["Si", 0.9996, 0.2483, 0.3385], ["Si", 0.2523, 0.0032, 0.3394], ["Si", 0.0027, 0.7501, 0.3388], ["Si", 0.2481, 0.5018, 0.3391], ["Si", 0.4967, 0.2444, 0.3383], ["Si", 0.7475, 0.9989, 0.3387], ["Si", 0.4988, 0.747, 0.3389], ["Si", 0.7484, 0.5009, 0.3373], ["Si", 0.125, 0.125, 0.2959], ["Si", 0.375, 0.375, 0.2959], ["Si", 0.125, 0.625, 0.2959], ["Si", 0.375, 0.875, 0.2959], ["Si", 0.625, 0.125, 0.2959], ["Si", 0.875, 0.375, 0.2959], ["Si", 0.625, 0.625, 0.2959], ["Si", 0.875, 0.875, 0.2959], ["Si", 0.0, 0.0, 0.2537], ["Si", 0.25, 0.25, 0.2537], ["Si", 0.0, 0.5, 0.2537], ["Si", 0.25, 0.75, 0.2537], ["Si", 0.5, 0.0, 0.2537], ["Si", 0.75, 0.25, 0.2537], ["Si", 0.5, 0.5, 0.2537], ["Si", 0.75, 0.75, 0.2537], ["Si", 0.125, 0.375, 0.2114], ["Si", 0.375, 0.125, 0.2114], ["Si", 0.125, 0.875, 0.2114], ["Si", 0.375, 0.625, 0.2114], ["Si", 0.625, 0.375, 0.2114], ["Si", 0.875, 0.125, 0.2114], ["Si", 0.625, 0.875, 0.2114], ["Si", 0.875, 0.625, 0.2114], ["Si", 0.0, 0.25, 0.1691], ["Si", 0.25, 0.0, 0.1691], ["Si", 0.0, 0.75, 0.1691], ["Si", 0.25, 0.5, 0.1691], ["Si", 0.5, 0.25, 0.1691], ["Si", 0.75, 0.0, 0.1691], ["Si", 0.5, 0.75, 0.1691], ["Si", 0.75, 0.5, 0.1691], ["Si", 0.125, 0.125, 0.1268], ["Si", 0.375, 0.375, 0.1268], ["Si", 0.125, 0.625, 0.1268], ["Si", 0.375, 0.875, 0.1268], ["Si", 0.625, 0.125, 0.1268], ["Si", 0.875, 0.375, 0.1268], ["Si", 0.625, 0.625, 0.1268], ["Si", 0.875, 0.875, 0.1268], ["Si", 0.0024, 0.9993, 0.0833], ["Si", 0.2495, 0.2521, 0.0842], ["Si", 0.0011, 0.501, 0.0836], ["Si", 0.2471, 0.7526, 0.0838], ["Si", 0.4973, 0.0032, 0.0839], ["Si", 0.7505, 0.249, 0.0837], ["Si", 0.5048, 0.4937, 0.0851], ["Si", 0.7501, 0.7506, 0.085], ["Si", 0.125, 0.3765, 0.0406], ["Si", 0.3767, 0.132, 0.0404], ["Si", 0.1302, 0.8788, 0.0376], ["Si", 0.3739, 0.6198, 0.0465], ["Si", 0.6284, 0.3702, 0.0392], ["Si", 0.8758, 0.1263, 0.0416], ["Si", 0.6249, 0.8785, 0.0434], ["Si", 0.8782, 0.6293, 0.0417], ["Si", 0.0144, 0.236, 0.999], ["Si", 0.2317, 0.0357, 0.9973], ["Si", 0.9766, 0.7771, 0.9982], ["Si", 0.276, 0.4816, 0.0016], ["Si", 0.4827, 0.2702, 0.995], ["Si", 0.7673, 0.9827, 0.0014], ["Si", 0.5137, 0.7293, 0.0074], ["Si", 0.7369, 0.5192, 0.0009], ["Mg", 0.0935, 0.1775, 0.9161], ["Mg", 0.979, 0.7867, 0.7966], ["Mg", 0.037, 0.8608, 0.8977], ["Mg", 0.4967, 0.4779, 0.7443], ["Mg", 0.2572, 0.7262, 0.8427], ["O", 0.1291, 0.404, 0.6285], ["O", 0.5999, 0.9163, 0.6027], ["O", 0.2642, 0.2936, 0.8012], ["O", 0.2507, 0.2826, 0.9055], ["Mg", 0.8924, 0.1272, 0.8645], ["O", 0.0259, 0.7593, 0.5309], ["O", 0.9331, 0.7612, 0.8565], ["O", 0.5504, 0.6346, 0.5499], ["Mg", 0.5984, 0.3638, 0.4938], ["Mg", 0.1269, 0.4043, 0.8761], ["O", 0.5005, 0.1702, 0.8659], ["O", 0.0538, 0.6652, 0.6257], ["O", 0.1605, 0.124, 0.6466], ["Mg", 0.7382, 0.7916, 0.7362], ["Mg", 0.0272, 0.9672, 0.7282], ["O", 0.8495, 0.1638, 0.8054], ["O", 0.9609, 0.4657, 0.5691], ["Mg", 0.5012, 0.0394, 0.6417], ["O", 0.1856, 0.0614, 0.739], ["O", 0.6337, 0.6779, 0.8246], ["Mg", 0.793, 0.2917, 0.5568], ["O", 0.7999, 0.4806, 0.85], ["Mg", 0.401, 0.5286, 0.5552], ["O", 0.6227, 0.6266, 0.7436], ["Mg", 0.2034, 0.8318, 0.5295], ["O", 0.6539, 0.1543, 0.6505], ["Mg", 0.755, 0.0397, 0.6862], ["Mg", 0.6336, 0.5458, 0.8647], ["O", 0.8481, 0.925, 0.6272], ["Mg", 0.3743, 0.1413, 0.913], ["O", 0.3573, 0.9048, 0.6454], ["O", 0.816, 0.7001, 0.6883], ["O", 0.869, 0.3752, 0.4354], ["Sc", 0.2188, 0.7824, 0.6317], ["O", 0.0721, 0.4648, 0.8091], ["Mg", 0.193, 0.4829, 0.6788], ["Mg", 0.9146, 0.4321, 0.5076], ["Mg", 0.2789, 0.3335, 0.5213], ["Mg", 0.7594, 0.0123, 0.7888], ["O", 0.7907, 0.402, 0.7648], ["O", 0.4574, 0.7573, 0.9611], ["Mg", 0.0758, 0.2746, 0.8056], ["O", 0.9509, 0.2569, 0.5235], ["Mg", 0.1292, 0.5286, 0.5851], ["O", 0.5807, 0.3853, 0.8321], ["O", 0.1255, 0.8334, 0.6961], ["Mg", 0.7731, 0.2943, 0.6423], ["O", 0.6827, 0.3837, 0.599], ["Sc", 0.5054, 0.7344, 0.7841], ["Sc", 0.6362, 0.0736, 0.9064], ["Mg", 0.0897, 0.2135, 0.6981], ["O", 0.5688, 0.4297, 0.6896], ["Mg", 0.6853, 0.0805, 0.4992], ["O", 0.7368, 0.4614, 0.5193], ["Mg", 0.643, 0.6174, 0.4968], ["O", 0.4303, 0.1025, 0.6995], ["Mg", 0.8958, 0.8568, 0.496], ["Mg", 0.9119, 0.5317, 0.6241], ["Sc", 0.5067, 0.9782, 0.836], ["O", 0.2011, 0.0061, 0.5324], ["O", 0.5178, 0.4871, 0.9084], ["O", 0.2542, 0.5412, 0.8654], ["Mg", 0.5669, 0.2416, 0.7051], ["O", 0.5489, 0.5145, 0.4612], ["O", 0.3812, 0.3809, 0.9851], ["O", 0.9739, 0.2784, 0.953], ["O", 0.0143, 0.0168, 0.4683], ["O", 0.7097, 0.6839, 0.9041], ["O", 0.2277, 0.5065, 0.5347], ["O", 0.616, 0.892, 0.78], ["Mg", 0.2888, 0.9353, 0.7791], ["Mg", 0.2689, 0.0089, 0.686], ["O", 0.0157, 0.5233, 0.4669], ["Mg", 0.5321, 0.0006, 0.7388], ["Sc", 0.7388, 0.0336, 0.5859], ["O", 0.7114, 0.0313, 0.9586], ["O", 0.361, 0.5884, 0.7711], ["Mg", 0.9876, 0.0509, 0.6352], ["O", 0.2069, 0.7885, 0.8969], ["Mg", 0.8812, 0.3697, 0.9107], ["O", 0.4763, 0.304, 0.7555], ["O", 0.7046, 0.9791, 0.8544], ["O", 0.0176, 0.2937, 0.7472], ["O", 0.1203, 0.1326, 0.9848], ["O", 0.4568, 0.3568, 0.5316], ["Sc", 0.2394, 0.0647, 0.5888], ["O", 0.0032, 0.5233, 0.8993], ["Mg", 0.4503, 0.2565, 0.815], ["O", 0.5517, 0.6863, 0.6398], ["O", 0.3985, 0.1557, 0.607], ["Sc", 0.5223, 0.2859, 0.5853], ["O", 0.2114, 0.2414, 0.4714], ["O", 0.6226, 0.6234, 0.9932], ["O", 0.3996, 0.4228, 0.6099], ["O", 0.2394, 0.5388, 0.9569], ["O", 0.8027, 0.9652, 0.5329], ["Mg", 0.9525, 0.5731, 0.8415], ["O", 0.7519, 0.7324, 0.4711], ["O", 0.807, 0.6734, 0.5995], ["O", 0.1631, 0.7906, 0.7888], ["O", 0.0125, 0.031, 0.8937], ["Mg", 0.1404, 0.6324, 0.9199], ["O", 0.6545, 0.1733, 0.552], ["O", 0.7467, 0.2393, 0.8875], ["O", 0.2887, 0.013, 0.9512], ["O", 0.3741, 0.3762, 0.436], ["O", 0.3793, 0.8778, 0.4367], ["Mg", 0.0287, 0.299, 0.5847], ["O", 0.8984, 0.6319, 0.781], ["Mg", 0.9967, 0.7048, 0.6869], ["O", 0.4784, 0.9664, 0.8986], ["O", 0.3943, 0.8316, 0.8244], ["O", 0.3139, 0.6365, 0.6755], ["Mg", 0.3538, 0.8634, 0.9255], ["Sc", 0.3211, 0.2125, 0.7446], ["O", 0.3858, 0.8339, 0.7356], ["Mg", 0.1265, 0.6146, 0.4992], ["Mg", 0.6952, 0.5465, 0.5739], ["Mg", 0.7449, 0.7941, 0.8589], ["Mg", 0.4893, 0.7722, 0.5857], ["Sc", 0.0905, 0.141, 0.5076], ["Mg", 0.343, 0.4456, 0.9153], ["Mg", 0.4623, 0.7895, 0.6812], ["Sc", 0.9573, 0.7941, 0.5885], ["Mg", 0.5699, 0.6377, 0.9352], ["O", 0.0088, 0.2726, 0.8655], ["O", 0.8801, 0.8729, 0.4318], ["Mg", 0.4674, 0.5295, 0.6517], ["O", 0.7907, 0.4854, 0.9551], ["O", 0.8843, 0.8989, 0.7604], ["O", 0.3027, 0.7437, 0.5767], ["O", 0.2503, 0.3175, 0.6977], ["Sc", 0.7511, 0.3225, 0.8243], ["Sc", 0.9753, 0.476, 0.7541], ["Mg", 0.2749, 0.2888, 0.6326], ["O", 0.1005, 0.9118, 0.6059], ["O", 0.8705, 0.8793, 0.9892], ["Sc", 0.7118, 0.788, 0.6408], ["O", 0.8863, 0.19, 0.6055], ["Sc", 0.2386, 0.7047, 0.7341], ["Mg", 0.7221, 0.5294, 0.6981], ["O", 0.0936, 0.579, 0.7183], ["O", 0.853, 0.433, 0.6714], ["O", 0.2225, 0.7408, 0.4735], ["O", 0.9344, 0.0955, 0.6951], ["Mg", 0.8491, 0.2237, 0.7457], ["Mg", 0.5756, 0.3194, 0.8943], ["Mg", 0.258, 0.4753, 0.8062], ["O", 0.1825, 0.2275, 0.5622], ["O", 0.6907, 0.1218, 0.7375], ["Mg", 0.7352, 0.5652, 0.7897], ["O", 0.5559, 0.0128, 0.468], ["O", 0.6332, 0.8926, 0.6921], ["O", 0.6973, 0.2346, 0.4653], ["Mg", 0.8682, 0.6279, 0.9243], ["O", 0.5157, 0.2204, 0.9476], ["O", 0.0055, 0.732, 0.95], ["O", 0.417, 0.069, 0.7886]]}, "definitions": "The barrier for holes is the channel's valence edge less the insulator's, and that for electrons is the insulator's conduction edge less the channel's. By our own rule, the glass's valence edge passes over one filled level for every 20 anions, which in oxides usually puts it 0.2 to 0.7 eV under the highest, and with nitrogen can put it further. Its conduction edge passes over up to as many empty levels that are spread over fewer than ten atoms.", "run_times": ["r²SCAN and HSE06 on the channel's crystal in our DFT code (8 atoms): 26 s on 16 vCPUs (Intel Xeon).", "melt, quench and vibrations of the glass with PET-MAD, 6 runs (126 atoms): 2,825 to 3,053 s each on 4 vCPUs (AMD EPYC).", "r²SCAN relaxation of the glass in our DFT code, 6 runs (126 atoms): 140 to 353 s each on 16 vCPUs (AMD EPYC, Intel Xeon).", "levels of the glass in our DFT code, once with HSE06 and twice with dielectric-dependent PBE0, 6 runs (126 atoms): 405 to 973 s each on 16 vCPUs (AMD EPYC, Intel Xeon).", "melt and quench of the insulator on the channel with PET-MAD, 10 runs (251 atoms): 584 to 1,481 s each on 16 vCPUs (AMD EPYC, Intel Xeon).", "r²SCAN relaxation of the stack in our DFT code, 10 runs (251 atoms): 152 to 411 s each on 16 vCPUs (AMD EPYC, Intel Xeon)."]}